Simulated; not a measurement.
{"formula": "C11H8Fe2O7Te2", "space_group": "P-1", "property": "Bader charges", "method": {"name": "r²SCAN+rVV10, with Bader's analysis of the density", "program": "our DFT code", "known_error": "In our tests on over 100 crystals, our DFT code's and VASP's mean charges of an element differed by 0.01 e in the median, and by about 0.3 e at most, in perchlorates, where our DFT code's match a calculation with all the electrons."}, "notes": ["Sites are numbered by element in the order of the structure's list, and are given only where an element's atoms differ by 0.05 e or more.", "A Bader charge is not an oxidation state: in a salt it's usually smaller, and in an alloy it also counts how the atoms share the space.", "Our own script averages the atoms' charges, and gives any maximum of the density on a bond between two like atoms of a non-metal or metalloid to those atoms.", "The values leave out spin–orbit coupling.", "The remaining notes are on the crystal's structure and ground state.", "In a crystal of molecules, the gap in r²SCAN+rVV10 was typically 35 to 45% narrower than by G₀W₀ in our tests."], "structure": {"cell": {"a": 7.639, "b": 8.942, "c": 12.24, "alpha": 101.6, "beta": 94.15, "gamma": 110.23}, "sites": [["Fe", "2i", 0.0188, 0.3822, 0.2164], ["Fe", "2i", 0.3503, 0.7359, 0.8336], ["H", "2i", 0.0041, 1.0061, 0.6975], ["H", "2i", 0.0163, 0.7954, 0.5303], ["H", "2i", 0.2134, 0.1695, 0.7684], ["H", "2i", 0.2365, 0.8151, 0.4825], ["H", "2i", 0.2453, 0.2365, 0.5884], ["H", "2i", 0.2347, 0.0842, 0.465], ["H", "2i", 0.4606, 0.0168, 0.3743], ["H", "2i", 0.4662, 0.8591, 0.2597], ["C", "2i", 0.0589, 0.5928, 0.2437], ["C", "2i", 0.1032, 0.3758, 0.086], ["C", "2i", 0.1547, 0.0398, 0.7251], ["C", "2i", 0.1677, 0.8309, 0.5565], ["C", "2i", 0.2077, 0.3801, 0.3056], ["C", "2i", 0.2561, 1.0045, 0.6279], ["C", "2i", 0.2893, 0.1339, 0.5555], ["C", "2i", 0.3514, 0.7422, 0.9777], ["C", "2i", 0.3976, 0.5548, 0.8121], ["C", "2i", 0.4229, 0.1283, 0.1719], ["C", "2i", 0.4737, 0.0722, 0.6537], ["O", "2i", 0.0865, 0.731, 0.2631], ["O", "2i", 0.1595, 0.3696, 0.0012], ["O", "2i", 0.2718, 0.0439, 0.1758], ["O", "2i", 0.3266, 0.3762, 0.367], ["O", "2i", 0.3513, 0.7395, 0.0712], ["O", "2i", 0.4329, 0.4382, 0.8014], ["O", "2i", 0.4908, 0.1815, 0.5784], ["Te", "2i", 0.1627, 0.9235, 0.8634], ["Te", "2i", 0.1906, 0.6347, 0.6296]], "relaxed_in": "r²SCAN+rVV10", "starting_structure": "a measured one from the Crystallography Open Database"}, "values": {"mean_charges_e": {"Fe": 0.6, "H": 0.05, "C": 0.56, "O": -1.18, "Te": 0.27}, "charges_of_unlike_sites_e": {"H1": 0.06, "H2": 0.04, "H3": 0.08, "H4": 0.09, "H5": 0.03, "H6": 0.02, "H7": 0.04, "H8": 0.07, "C1": 0.96, "C2": 0.96, "C3": -0.31, "C4": -0.31, "C5": 0.96, "C6": 0.08, "C7": 0.47, "C8": 0.96, "C9": 0.97, "C10": 0.95, "C11": 0.43, "O1": -1.2, "O2": -1.2, "O3": -1.21, "O4": -1.21, "O5": -1.2, "O6": -1.2, "O7": -1.06}, "mean_basin_volumes_Å3": {"Fe": 10.4, "H": 6.3, "C": 9.4, "O": 19.0, "Te": 33.9}}, "ground_state": {"method": "r²SCAN+rVV10", "program": "our DFT code", "energy_above_hull_meV_per_atom": 333, "magnetic_order": "none"}, "notes_on_the_results": {"notes": ["The remaining notes are on the crystal's structure and ground state.", "Its volume ends 6% smaller than in the measured structure from which it began. The calculation leaves out thermal and zero-point expansion."]}, "run_times": {"this_property": ["Our DFT code, r²SCAN+rVV10 single point with Bader charges (60 atoms, 60 k-points): 89 s on 16 vCPUs (Intel Xeon)."]}}